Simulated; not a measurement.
{"formula": "CaAg2RhF8", "space_group": "P2/m", "property": "plasma frequency and Fermi velocity", "method": {"name": "r²SCAN", "program": "The DFT code and BoltzTraP2 26.3.1", "known_error": "In our tests on 28 metals, its plasma frequencies missed the measured ones by 13% in the median and were mostly too high, most of all in the magnets Fe and FeSn, at 1.7 and 2.6 times the measured."}, "notes": ["BoltzTraP2 interpolated the bands from 941 irreducible k-points. The sums over the Fermi surface are at 300 K, without spin–orbit coupling. The plasma frequency is Drude's, unscreened. All electrons are taken to have one mean free path λ, which isn't calculated. Correlations that make electrons heavier are left out.", "These are the figures of the magnetic order that is given, and can change much with that order.", "The remaining notes are on the crystal's structure and ground state.", "Without a U, r²SCAN can turn an insulating oxide or halide with moments into a metal.", "r²SCAN can give a metal moments that are too large, or that the real one lacks, and can choose the wrong order."], "caution": "The crystal's structure or ground state is in some doubt; see the notes after the results.", "values": {"plasma_frequency_eV": 0.71, "rms_fermi_velocity_1e5_m_per_s": 0.98, "resistivity_times_mean_free_path_1e-16_ohm_m2": 111, "lowest_plasma_frequency_eV": 0.43, "highest_plasma_frequency_eV": 0.97, "resistivity_times_mean_free_path_along_best_axis_1e-16_ohm_m2": 72.8, "resistivity_times_mean_free_path_along_worst_axis_1e-16_ohm_m2": 188, "spin_polarisation_of_current_percent": -100}, "structure": {"cell": {"a": 4.453, "b": 6.952, "c": 5.452, "beta": 96.82}, "sites": [["Ag", "2i", 0, 0.2568, 0], ["Ca", "1g", 0.5, 0, 0.5], ["Rh", "1h", 0.5, 0.5, 0.5], ["F", "2m", 0.063, 0, 0.2524], ["F", "2n", 0.1187, 0.5, 0.2815], ["F", "4o", 0.4026, 0.2826, 0.7121]], "relaxed_in": "r²SCAN", "starting_structure": "a calculated one from the Alexandria database"}, "ground_state": {"method": "r²SCAN", "program": "dft", "energy_above_hull_meV_per_atom": 42, "magnetic_order": "ferromagnetic", "kind_of_order_is_decided_in_this_method": false}, "notes_on_the_results": {"notes": ["The plasma frequency is 0.97 eV along b, 0.64 along [101] and 0.43 at 11° from [10−1], with a root mean square of 0.71.", "The resistivity times λ is 72.8 × 10⁻¹⁶ Ω m² along b, 127 at 2° from [101] and 188 at 13° from [10−1], with a harmonic mean of 111.", "The mean plasma frequency is 0.02 eV for the majority spin and 0.71 eV for the minority spin, which add in squares. In these sums the two spins have 0.00 and 0.28 states per eV and atom. With one relaxation time, the current's spin polarisation is 100%, in favour of the minority spin.", "The remaining notes are on the crystal's structure and ground state.", "The magnetic order is undecided, since the lowest states are too close to rank with confidence.", "The ground state's Fermi level lies about 0.4 eV below a gap of about 1.9 eV, with 1 hole between them for every 12 atoms."]}, "run_times": {"this_property": ["r²SCAN single point with band energies, 6 runs (12 atoms, 576 k-points, spin-polarised): from 31 s (bands at 138 k-points) to 50 s (bands at 350 k-points) on 16 vCPUs (AMD EPYC), summing to 4.3 min.", "BoltzTraP2, band interpolation and Boltzmann transport, 3 runs (12 atoms, 8 bands): from 3 s (138 irreducible k-points) to 7 s (941 irreducible k-points) on 4 vCPUs (AMD EPYC), summing to 13 s.", "Together these used 69 vCPU-minutes."]}}